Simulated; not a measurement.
{"formula": "Zn2PN3", "space_group": "Cmc2_1", "property": "vacancy", "of": {"defect": "N vacancy", "site": ["N", "8b", 0.1445, 0.1958, 0.4043], "charge": 0}, "method": {"name": "r²SCAN supercell, relaxed in a fixed cell", "program": "dft", "known_error": "In 25 pure metals the vacancy's energy was 0.3 eV from the measured one on average and up to 1.1 eV off, and five vacancies other than O's in compounds with a gap were 0.2 to 1.1 eV too low; no alloy or metallic compound was checked, and of magnetic compounds only two oxides, whose O vacancies were 0.3 and 0.9 eV too high."}, "notes": ["It is in a supercell of 96 atoms that repeats every 10.8 Å.", "In the compound the chemical potential of N is at most its element's, and wherever it is lower, the vacancy costs less by as much.", "Only the neutral defect was calculated, though in a crystal with a gap a charged one may cost less.", "An element's sites are numbered in the order in which the structure lists them.", "The remaining notes are on the crystal's structure and ground state.", "The gap in r²SCAN is typically 20 to 30% too narrow, by our tests."], "structure": {"cell": {"a": 9.329, "b": 5.448, "c": 4.931}, "sites": [["Zn", "8b", 0.1649, 0.1593, 0], ["P", "4a", 0, 0.3401, 0.4871], ["N", "4a", 0, 0.3811, 0.8335], ["N", "8b", 0.1445, 0.1958, 0.4043]], "relaxed_in": "r²SCAN", "starting_structure": "a calculated one from the Materials Project"}, "values": {"formation_energy_with_its_atom_put_in_its_element_eV": 3.71, "the_same_with_no_atom_moved_eV": 4.06, "element_as": "N₂ molecules", "change_of_net_moment_muB": 1.0}, "ground_state": {"method": "r²SCAN", "program": "dft", "energy_above_hull_meV_per_atom": 0, "magnetic_order": "none"}, "notes_on_the_results": {"notes": ["Of the sites that DFT relaxed, the cheapest is N2.", "Relaxing moves the nearest atom, P, by 0.05 Å outwards.", "The crystal's gap in r²SCAN is 3.12 eV, and the vacancy leaves 1.0 electrons in it, about 1.7 eV above the valence band, and 1.0 empty states in it, about 2.6 eV above the valence band.", "A learned potential (PET-OMat) gave DFT its first guesses, and found no other low minimum by pushing the atoms around this vacancy. Also relaxed: N1, 0.17 eV higher (its largest move is P's 0.17 Å and its highest filled level lies about 1.1 eV above the valence band)."]}, "run_times": {"this_property": ["The learned potential PET-OMat, relaxations of a supercell with a vacancy (95 atoms, 2 defect positions): 81 s on 16 vCPUs (AMD EPYC).", "r²SCAN relaxation in a fixed cell, 5 runs (9 k-points): from 4.3 min (95 atoms, 7 steps) to 6.9 min (95 atoms, 6 steps) on 16 vCPUs (AMD EPYC), summing to 28 min.", "r²SCAN single point, 7 runs (95 atoms, spin-polarised): from 96 s (9 k-points) to 6.6 min (16 k-points) on 16 vCPUs, summing to 24 min.", "r²SCAN single point, 2 runs (12 atoms): 5 s (72 k-points) and 6 s (128 k-points) on 4 vCPUs (AMD EPYC).", "Together these used 14 vCPU-hours.", "Its runs, timed or not, include those on the perfect crystal, but not any shared ones behind its element's energy."]}}